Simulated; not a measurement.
{"series": "A molecule breaks one of a surface atom's bonds (the etchant: H₂O; the proton's relay: NH₃; the atom's end groups: H; the atom's bonds to the solid: 3; the kind of bond: an end group's)", "what_changes": "the surface and its site", "about": "These values are gathered from the members' own records, and the series may have further members that aren't given here. A pair of members is compared in the methods that have both. The methods disagree on it if two put it in opposite orders, each by more than any stated margin, and it's otherwise too close to tell if one is within that margin. Signs are counted likewise. A percentage is null where the mean size is within the margin. Agreement between methods doesn't show that they're right.", "quantities": [{"quantity": "the adsorption energy, in eV", "methods_and_checks": ["Plane-wave PAW DFT on slabs in the DFT code, with no zero-point terms. A learned potential proposed the structures, r²SCAN+rVV10 converged them, and any other method is a single point on those. Where 17 saddles from the same search were set against experiments, mostly for small molecules on silicon and metals, r²SCAN+rVV10's energy from the gas was off by 0.38 eV on average (70% of their mean size), and too low in 16. Against seven measured activation energies of eliminations from silanes, halodisilanes and germanes in the gas, r²SCAN+rVV10 with zero-point terms was off by 0.18 eV on average (8%), and missed our mark on the changes between like reactions (0.28 eV off, or about 100% of their mean size). On those molecules ωB97M-V (7%) and CCSD(T) (5%) met our marks. The highest step of one atom's removal didn't predict the measured activation energies of eight whole etches of Si and SiO₂, and missed our mark. Three of those, all by halogens or their atoms, had a stage for which no path to a stable product was found, and the other five were off by 0.8 eV on average (about 80%). RPBE has no dispersion term, so can put a state that dispersion binds, as it does a large adsorbed molecule, far too high. The methods' agreement is therefore also counted without it. A value “on a cluster” is a hybrid's on the slab, corrected to the named method on a cluster that is cut from it, and so isn't independent of that hybrid's."], "members": [{"member": "Si(100)-(2×1), with one H on each dimer atom; site 1; (*Si)₂(*SiH)SiH; bond to H", "note": "Its own record lists a doubt.", "CCSD(T) on a cluster": -0.67, "HSE06-D3(BJ)": -0.66, "rev-vdW-DF2": -0.62, "RPBE": 0.03, "ωB97M-V": -0.7}, {"member": "Si(111), with one H on each top Si atom; site 1; (*Si)₃SiH; bond to H", "note": "Its own record lists a doubt.", "r²SCAN+rVV10": -0.55, "CCSD(T) on a cluster": -0.52, "HSE06-D3(BJ)": -0.53, "rev-vdW-DF2": -0.51, "RPBE": -0.02, "ωB97M-V": -0.54}]}, {"quantity": "the reaction energy, in eV", "methods_and_checks": ["Plane-wave PAW DFT on slabs in the DFT code, with no zero-point terms. A learned potential proposed the structures, r²SCAN+rVV10 converged them, and any other method is a single point on those. Where 17 saddles from the same search were set against experiments, mostly for small molecules on silicon and metals, r²SCAN+rVV10's energy from the gas was off by 0.38 eV on average (70% of their mean size), and too low in 16. Against seven measured activation energies of eliminations from silanes, halodisilanes and germanes in the gas, r²SCAN+rVV10 with zero-point terms was off by 0.18 eV on average (8%), and missed our mark on the changes between like reactions (0.28 eV off, or about 100% of their mean size). On those molecules ωB97M-V (7%) and CCSD(T) (5%) met our marks. The highest step of one atom's removal didn't predict the measured activation energies of eight whole etches of Si and SiO₂, and missed our mark. Three of those, all by halogens or their atoms, had a stage for which no path to a stable product was found, and the other five were off by 0.8 eV on average (about 80%). RPBE has no dispersion term, so can put a state that dispersion binds, as it does a large adsorbed molecule, far too high. The methods' agreement is therefore also counted without it. A value “on a cluster” is a hybrid's on the slab, corrected to the named method on a cluster that is cut from it, and so isn't independent of that hybrid's."], "members": [{"member": "Si(100)-(2×1), with one H on each dimer atom; site 1; (*Si)₂(*SiH)SiH; bond to H", "note": "Its own record lists a doubt.", "r²SCAN+rVV10": -0.59, "CCSD(T) on a cluster": -0.52, "HSE06-D3(BJ)": -0.46, "rev-vdW-DF2": -0.58, "RPBE": -0.39, "ωB97M-V": -0.53}, {"member": "Si(111), with one H on each top Si atom; site 1; (*Si)₃SiH; bond to H", "note": "Its own record lists a doubt.", "r²SCAN+rVV10": -0.61, "CCSD(T) on a cluster": -0.53, "HSE06-D3(BJ)": -0.47, "rev-vdW-DF2": -0.59, "RPBE": -0.38, "ωB97M-V": -0.54}], "agreement": {"margin": 0.03, "all methods but CCSD(T) on a cluster and RPBE": {"on_each_member's_sign": {"agree": 2, "disagree": 0}, "on_each_pair's_order": {"agree": 0, "disagree": 0, "too_close_to_tell": 1}}, "all methods": {"on_each_member's_sign": {"agree": 2, "disagree": 0}, "on_each_pair's_order": {"agree": 0, "disagree": 0, "too_close_to_tell": 1}}, "HSE06-D3(BJ) against r²SCAN+rVV10": {"on_each_member's_sign": {"agree": 2, "disagree": 0}, "on_each_pair's_order": {"agree": 0, "disagree": 0, "too_close_to_tell": 1}, "mean_difference": 0.135, "mean_absolute_difference_as_percent_of_the_mean_size": 22.5, "mean_absolute_difference_in_changes_between_members_as_percent_of_their_mean_size": null}, "rev-vdW-DF2 against r²SCAN+rVV10": {"on_each_member's_sign": {"agree": 2, "disagree": 0}, "on_each_pair's_order": {"agree": 0, "disagree": 0, "too_close_to_tell": 1}, "mean_difference": 0.015, "mean_absolute_difference_as_percent_of_the_mean_size": 2.5, "mean_absolute_difference_in_changes_between_members_as_percent_of_their_mean_size": null}, "ωB97M-V against r²SCAN+rVV10": {"on_each_member's_sign": {"agree": 2, "disagree": 0}, "on_each_pair's_order": {"agree": 0, "disagree": 0, "too_close_to_tell": 1}, "mean_difference": 0.065, "mean_absolute_difference_as_percent_of_the_mean_size": 10.8, "mean_absolute_difference_in_changes_between_members_as_percent_of_their_mean_size": null}, "CCSD(T) on a cluster against r²SCAN+rVV10": {"on_each_member's_sign": {"agree": 2, "disagree": 0}, "on_each_pair's_order": {"agree": 0, "disagree": 0, "too_close_to_tell": 1}, "mean_difference": 0.075, "mean_absolute_difference_as_percent_of_the_mean_size": 12.5, "mean_absolute_difference_in_changes_between_members_as_percent_of_their_mean_size": null}, "RPBE against r²SCAN+rVV10": {"on_each_member's_sign": {"agree": 2, "disagree": 0}, "on_each_pair's_order": {"agree": 0, "disagree": 0, "too_close_to_tell": 1}, "mean_difference": 0.215, "mean_absolute_difference_as_percent_of_the_mean_size": 35.8, "mean_absolute_difference_in_changes_between_members_as_percent_of_their_mean_size": null}}}]}